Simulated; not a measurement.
{"formula": "Ag2Zn3Al2", "space_group": "C2/m", "property": "Bader charges", "method": {"name": "r²SCAN, with Bader's analysis of the density", "program": "our DFT code", "known_error": "In our tests on over 100 crystals, our DFT code's and VASP's mean charges of an element differed by 0.01 e in the median, and by about 0.3 e at most, in perchlorates, where our DFT code's match a calculation with all the electrons."}, "notes": ["Sites are numbered by element in the order of the structure's list, and are given only where an element's atoms differ by 0.05 e or more.", "A Bader charge is not an oxidation state: in a salt it's usually smaller, and in an alloy it also counts how the atoms share the space.", "Our own script averages the atoms' charges, and gives any maximum of the density on a bond between two like atoms of a non-metal or metalloid to those atoms.", "Electrons between the atoms, as in an electride, count as an atom's unless the density has a maximum there."], "caution": "The crystal's structure or ground state is in some doubt; see the notes after the results.", "values": {"mean_charges_e": {"Ag": -0.82, "Zn": 0.02, "Al": 0.79}, "charges_of_unlike_sites_e": {"Zn1": 0.15, "Zn2": -0.04}, "mean_basin_volumes_Å3": {"Ag": 20.2, "Zn": 14.8, "Al": 12.4}}, "structure": {"cell": {"a": 8.99, "b": 3.002, "c": 8.18, "beta": 83.17}, "sites": [["Ag", "4i", 0.4319, 0, 0.2876], ["Zn", "2a", 0, 0, 0], ["Zn", "4i", 0.2825, 0, 0.8653], ["Al", "4i", 0.1461, 0, 0.4201]], "relaxed_in": "r²SCAN", "starting_structure": "a calculated one from the Alexandria database"}, "ground_state": {"method": "r²SCAN", "program": "our DFT code", "energy_above_hull_meV_per_atom": 61, "magnetic_order": "none"}, "notes_on_the_results": {"notes": ["The remaining notes are on the crystal's structure and ground state.", "The crystal's relaxation moved far from the starting structure."]}, "run_times": {"this_property": ["Our DFT code, r²SCAN single point with Bader charges (7 atoms, 864 k-points): 12 s on 16 vCPUs (AMD EPYC)."]}}